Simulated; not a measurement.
{"formula": "FrMgCoF6", "space_group": "Imma", "property": "electric field gradients and quadrupole couplings", "method": {"name": "r²SCAN+U (U = 2.3 eV on Co)", "program": "dft", "known_error": "In our tests on 74 crystals, none a known magnet or with a U, 83 quadrupole couplings lay typically 10% from the measured ones, but small ones can be far off, and in four salts with nearly degenerate d orbitals Fe's Mössbauer splittings were mostly 1.6 to 3 times too large."}, "notes": ["The gradients are for atoms at rest. Vzz is the tensor's principal value of largest size. A coupling is the size of eQVzz/h, for the isotope's tabulated quadrupole moment Q (Stone, IAEA, INDC(NDS)-0833, 2021). A site's number counts its element's sites in the structure's order.", "We haven't compared a gradient at Fr with measurement, so the known error doesn't cover it.", "The gradients are those of the magnetic state, whose order, uneven filling of the orbitals or slight distortion can give a site a gradient or an asymmetry that the structure's symmetry forbids. Where it makes a site's atoms differ, the largest is given. An NQR line leaves out the hyperfine field of that order, which would split it.", "The values leave out spin–orbit coupling.", "The remaining notes are on the crystal's structure and ground state.", "Nearly all the compounds of Fr from which the hull is built are copies of like elements' compounds, so a missing competing phase is likelier than usual.", "In our tests on five chlorides and bromides, the gap in r²SCAN with a U was up to 1.5 eV too narrow. We have tested no fluoride, whose gap may be several eV too narrow.", "r²SCAN+U can choose the wrong magnetic order, or give one to a crystal that really has none."], "caution": "The crystal's structure or ground state is in some doubt; see the notes after the results.", "values": {"sites": {"Fr": {"Vzz_1e21_V_per_m2": -2.48, "asymmetry": 0.63}, "Mg": {"Vzz_1e21_V_per_m2": -1.5, "asymmetry": 0.01, "isotope": "25Mg", "quadrupole_coupling_size_MHz": 7.24, "highest_NQR_line_MHz": 2.17}, "Co": {"Vzz_1e21_V_per_m2": 22.0, "asymmetry": 0.37, "Vzz_axis": "along b", "isotope": "59Co", "quadrupole_coupling_size_MHz": 223, "highest_NQR_line_MHz": 47.1}, "F1": {"Vzz_1e21_V_per_m2": 10.8, "asymmetry": 0.02}, "F2": {"Vzz_1e21_V_per_m2": 3.81, "asymmetry": 0.25}, "F3": {"Vzz_1e21_V_per_m2": 8.61, "asymmetry": 0.15}}}, "structure": {"cell": {"a": 7.357, "b": 7.284, "c": 10.258}, "sites": [["Fr", "4e", 0, 0.25, 0.6311], ["Mg", "4a", 0, 0, 0], ["Co", "4c", 0.25, 0.25, 0.25], ["F", "4e", 0, 0.25, 0.3162], ["F", "4e", 0, 0.25, 0.9347], ["F", "16j", 0.1949, 0.0617, 0.1293]], "relaxed_in": "r²SCAN+U (U = 2.3 eV on Co)", "starting_structure": "a guess, made by putting other elements into another crystal's structure, with its cell estimated from like compounds, by learned potentials and a fit to DFT's volumes"}, "ground_state": {"method": "r²SCAN+U", "program": "dft", "energy_above_hull_meV_per_atom": 0, "magnetic_order": "antiferromagnetic"}, "notes_on_the_results": {"notes": ["By Löwdin's projections, Co's d orbitals hold 6.68 electrons, and dxy + dx²−y² − (dxz + dyz)/2 − dz² is +0.79, with z along the axis of Vzz. These counts move charge from anions to cations, so they compare only between sites with like neighbours, and to about 0.03 electron. A positive imbalance makes Vzz more positive, but uneven p orbitals, which aren't counted, often outweigh it.", "The remaining notes are on the crystal's structure and ground state.", "The electrons with a U may settle in several states, and this is the lowest that a search found in this cell."]}, "run_times": {"this_property": ["r²SCAN+U single point with electric field gradients (18 atoms, 5×5×5 k-mesh, spin-polarised): 16 s on 16 vCPUs (AMD EPYC).", "r²SCAN+U single point (18 atoms, 5×5×5 k-mesh, spin-polarised): 18 s on 16 vCPUs (AMD EPYC).", "Together these used 9.1 vCPU-minutes."]}}